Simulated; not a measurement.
{"formula": "Sr2TiO4", "space_group": "I4/mmm", "property": "relaxed structure and formation energy", "method": {"name": "r²SCAN", "program": "dft", "known_error": "On oxides and halides in our tests, it missed measured formation enthalpies by 0.07 eV per atom and volumes by 1% on average. Its competing phases and elements may have used one too. Put on one zero, their energies agreed within 0.13 meV per atom in nine of ten, but about one magnetic run in fifty ended in another state."}, "notes": ["A learned potential took the relaxation's first steps, and DFT finished it. No distortion of lower symmetry was looked for, except any that an order of spins or orbitals brings, so the crystal may be unstable against one.", "The hull is built from a list of measured and predicted phases of these elements, in the same method. Most of those were relaxed by a learned potential and then loosely by DFT, which in a few left the potential's cell as it was.", "In our tests the cohesive energies of 22 transition metals missed by 0.4 eV per atom on average, and a compound carries its elements' errors in proportion.", "A label such as O1 counts that element's sites, in the structure's order.", "The formation energy is relative to fcc Sr (ferromagnetic in r²SCAN, unlike the real metal; the moments lower that metal by about 8 meV per Sr atom), ω-Ti (lower in r²SCAN than its usual form) and O₂ molecules.", "The gap in r²SCAN is typically 20 to 30% too narrow, by our tests."], "structure": {"cell": {"a": 3.889, "c": 12.584}, "sites": [["Sr", "4e", 0, 0, 0.3547], ["Ti", "2a", 0, 0, 0], ["O", "4c", 0, 0.5, 0], ["O", "4e", 0, 0, 0.1579]], "relaxed_in": "r²SCAN", "before_relaxation": {"source": "a measured one from the Crystallography Open Database", "space_group": "I4/mmm", "cell": {"a": 3.884, "c": 12.6}, "sites": [["Sr", "4e", 0, 0, 0.355], ["Ti", "2a", 0, 0, 0], ["O", "4c", 0, 0.5, 0], ["O", "4e", 0, 0, 0.152]]}}, "values": {"formation_energy_eV_per_atom": -3.346, "energy_above_hull_meV_per_atom": 0, "cohesive_energy_eV_per_atom": 6.15, "band_gap_eV": 2.43, "gap_is_direct": false, "least_direct_gap_eV": 2.59, "density_g_per_cm3": 5.01, "volume_Å3_per_atom": 13.59, "magnetic_order": "none", "dimensions_of_bonding": 3, "is_polar": false, "nearest_neighbours_Å": {"Ti–O": 1.94, "Sr–O": 2.48}, "neighbours": {"Sr": "9 O (1 at 2.48, 4 at 2.67 and 4 at 2.75 Å)", "Ti": "6 O (4 at 1.94 and 2 at 1.99 Å) [TiO₆ octahedron]", "O1": "2 Ti at 1.94 Å (180° apart) and 4 Sr at 2.67 Å", "O2": "1 Ti at 1.99 Å and 5 Sr (1 at 2.48 and 4 at 2.75 Å)"}, "shortest_distances_of_other_pairs_Å": {"Sr–Ti": 3.3, "Sr–Sr": 3.66, "Ti–Ti": 3.89}, "lowest_mixture_of_other_formulas": [{"formula": "Sr3Ti2O7", "space_group": "I4/mmm", "share_of_atoms": 0.857, "formation_energy_eV_per_atom": -3.395, "structure_is_from": "the Materials Project"}, {"formula": "SrO", "space_group": "Fm-3m", "share_of_atoms": 0.143, "formation_energy_eV_per_atom": -2.976, "structure_is_from": "the Materials Project"}], "energy_above_that_mixture_meV_per_atom": -11}, "measured": ["Measured at an unlisted temperature: a = 3.884 Å and c = 12.600 Å (Miwa et al., Journal of the European Ceramic Society, 2007; COD 1517788). The relaxed volume is 0.1% larger. In the measured cell, the relaxed fractional coordinates put every atom within 0.08 Å of its measured place.", "The measured enthalpy of formation is −3.387 eV per atom, at room temperature, taken here to be of the form with space group I4/mmm (quoted by Friedrich et al., arXiv:1811.08952, 2018).", "The measured optical gap is 3.46 eV, from a Tauc plot for an indirect gap, at an unstated temperature, by diffuse reflectance, on a powder, taken here to be of the form with space group I4/mmm (Kato et al., Frontiers in Chemistry, 2018).", "The measured static permittivity is 39.41, by microwave dielectric resonance, on a polycrystal (Yang et al., Materials, 2023).", "A measured enthalpy of formation is usually for about 298 K, and from the elements in their standard states. It includes zero-point motion and the heat that the compound and its elements take up from 0 K, which a calculated formation energy leaves out.", "Measured: band gap 3.25 eV (powder, photoelectrochemical photocurrent spectrum).", "Measured: density 4.7 g/cm³.", "Measured: formation enthalpy -2288 kJ/mol (298 K, Kubaschewski's thermochemical tables).", "Measured: formation enthalpy -2287.4 kJ/mol (298 K).", "Measured: formation enthalpy -2309.2 kJ/mol (298 K).", "Measured: volume 13.58 Å³/atom (diffraction)."], "notes_on_the_results": {"notes": ["Through its 9 O, Sr shares faces with 5 Sr and 4 Ti, edges with 4 Sr, and corners with 8 Sr and 1 Ti. Through its 6 O, Ti shares faces with 8 Sr, and corners with 2 Sr and 4 Ti (Ti–O–Ti 180°).", "Learned potentials relaxed some other structures of this formula and put them higher, and DFT didn't calculate them, so one may still be lower. The nearest are in space groups P2_1/c and Pbam, and are estimated to lie about 35 and 145 meV per atom higher.", "The relaxed crystal is itself among the listed phases, one from the Materials Project, and the Materials Project or the COD lists a sample in its space group.", "No moments survive from a start with parallel spins.", "The band gap is indirect, from the zone-boundary point k = (0.5, 0.5, 0) to Γ. The least direct gap lies at Γ. Here k is in the reciprocal axes of the conventional cell."]}, "run_times": {"relaxation_and_ground_state": ["r²SCAN single point, 2 runs (7 atoms): 5 s (100 k-points, spin-polarised) and 6 s (400 k-points) on 4 vCPUs (Intel Xeon 6975P-C).", "r²SCAN relaxation (7 atoms, 100 k-points, 6 steps): 6 s on 4 vCPUs (Intel Xeon 6975P-C).", "r²SCAN single point with band energies, 2 runs (7 atoms, 100 k-points): 3 s (bands at 21 k-points) and 4 s (bands at 60 k-points) on 4 vCPUs (AMD EPYC).", "Together these used 96 vCPU-seconds."]}}